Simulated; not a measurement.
{"fragment": "Ni", "formula": "Ni", "face": "NiSi(010)", "about": "Part of a network of reactions for the thermal atomic layer deposition of NiSi on itself. The slab was cut from the crystal at rev-vdW-DF2's lattice (a = 5.156, b = 3.364, c = 5.600 Å), and is 6.7 Å thick, with its lowest 40% of atoms held and Ni and Si outermost. In rev-vdW-DF2 its surface energy is 16% above that of the lowest face that was tried, (111), at chemical potentials midway between those of the film's equilibria with its two neighbouring solids. In rev-vdW-DF2's tests of this slab with Cl, CO and an adatom, a finer k-mesh than the energies' moved an energy of adsorption by up to 0.01 eV (0.9%), a wider cell (where the site was the same) by 0.05 eV (3.9%), and more held layers by 0.03 eV (2.3%), where the percentages are of those energies' mean size. Large adsorbates in the wide cell also shift the top atoms sideways, by up to 0.5 Å, which those tests don't cover. ", "method": "Plane-wave PAW DFT. rev-vdW-DF2 made the structures and vibrations, from starts that learned potentials proposed, and r²SCAN+rVV10, optB88-vdW and RPBE are single points on those structures. optB88-vdW is close kin to rev-vdW-DF2, so their agreement shows little, and RPBE has no dispersion, so it binds large fragments too weakly. A star marks what is adsorbed. Each fragment is alone in its cell on a clean face, where a film that grows is crowded and rough. Energies are electronic, with no zero-point energy unless they say so. The slab is Ni40Si40, with its lowest 32 atoms held, in a cell of 1.16 nm² by 20 Å, with a dipole correction. Its k-mesh is 2×2 shifted for structures and 3×3 shifted for energies, which are extrapolated from a Gaussian smearing of 0.2 eV. Each energy had a search for lower electronic states. rev-vdW-DF2's also tested for a magnet, and the other methods have spin only where it found one. Free molecules and solids were relaxed in rev-vdW-DF2 too, in cells and meshes of their own, and each method has one cutoff for them and the slab. Atoms count as bonded within 1.22 times the sum of their covalent radii plus 0.1 Å, and hollows of different stacking aren't told apart. Wavenumbers are with the slab held still, so by the reduced mass the stretch of a bond to one of its atoms is too low, by up to about half where that atom is much the lighter.", "search": "The learned potential PET-MAD relaxed 32 starts, which were made by docking it at random sites. Another learned potential relaxed 48 more starts. DFT relaxed 2 of the proposed structures.", "known_errors": ["Against 9 binding energies of H, O and small molecules on Ru, Rh and Ir, derived from measurements, the mean absolute error was 0.33 eV (29% of the mean size) in rev-vdW-DF2, 0.49 (43%) in r²SCAN+rVV10, 0.33 (29%) in optB88-vdW and 0.29 (25%) in RPBE. In rev-vdW-DF2, all of them were too strong. RPBE's error is mostly that of NH₃ and two alkanes, which it binds too weakly or not at all. In rev-vdW-DF2, 7 differences between them of over 0.2 eV (0.61 on average) were 25% off, and 100% had the right sign. So rev-vdW-DF2 missed our pass mark (0.2 eV and 25%, with differences under 50% off and 85% right in sign). Trends between faces are barely tested. No measured case had a halogen, a precursor or a large ligand, or was on Mo or a compound.", "A random 75 early fragments were searched again, about three times as hard and from another seed. In rev-vdW-DF2 that found a state over 0.1 eV lower (3% of a mean formation energy) in 6 of them, by at most 0.8 eV. The larger ones among them had had about 50 to 65 starts on PET-MAD, where later ones have 112."], "formation_energy_eV": {"reaction": "Ni(solid) → Ni*", "rev-vdW-DF2": -0.43, "r²SCAN+rVV10": -0.46, "optB88-vdW": -0.39, "RPBE": -0.47, "range": "0.08 eV, 18% of their mean size (0.07 eV without RPBE)", "signs": "agree"}, "in_rev-vdW-DF2": {"bonded": "Ni to 4 Ni and 3 Si", "bonds_to_the_slab_Å": {"Ni1–Si(s)": [2.17, 2.17, 2.34], "Ni1–Ni(s)": [2.37, 2.57, 2.6, 2.64]}, "bader_charge_e": -0.38, "work_function_eV": {"clean": 5.01, "with_it": 5.04}, "d_band_centre_of_the_bonded_atoms_when_clean_eV": -2.02, "largest_move_of_a_slab_atom_Å": 0.21, "wavenumbers_cm-1": "170 221 246", "poses_and_their_eV_above_it_on_the_structures_mesh": [["Ni to 4 Ni and 3 Si", 0.0], ["Ni to 1 Ni and 2 Si", 0.69]], "structure_Å": "Ni1 0.00 0.00 0.43; Si(s) 1.07 0.07 -1.64; Ni(s) -0.52 -1.56 -1.63; Ni(s) -1.16 1.02 -1.63; Si(s) 0.16 2.14 0.10; Si(s) -2.03 -0.66 0.05; Ni(s) 1.81 -1.47 0.00; Ni(s) 2.31 1.08 -0.07"}, "run_times": ["a search for a fragment's poses with the learned potential PET-MAD (81 atoms): 77 s on 16 vCPUs (AMD EPYC).", "relaxations with a learned potential, and not DFT (81 atoms): 3 s on one shared H100.", "rev-vdW-DF2 relaxation of a slab, 3 runs (80 to 81 atoms): 40 to 126 s each on 16 vCPUs (AMD EPYC, Intel Xeon).", "rev-vdW-DF2 single point on a slab, with a search for lower electronic states, 3 runs (80 to 81 atoms): 25 to 263 s each on 16 vCPUs (AMD EPYC).", "r²SCAN+rVV10 single point on a slab, with a search for lower electronic states, 2 runs (80 to 81 atoms): 361 to 581 s each on 16 vCPUs (Intel Xeon).", "optB88-vdW single point on a slab, with a search for lower electronic states, 2 runs (80 to 81 atoms): 36 to 137 s each on 16 vCPUs (AMD EPYC, Intel Xeon).", "RPBE single point on a slab, with a search for lower electronic states, 2 runs (80 to 81 atoms): 25 to 29 s each on 16 vCPUs (AMD EPYC).", "rev-vdW-DF2 force constants of an adsorbate by finite differences in the DFT code (81 atoms): 143 s on 16 vCPUs (AMD EPYC)."]}